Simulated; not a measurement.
{"formula": "Na3AuS2", "space_group": "R-3c", "property": "elastic stiffness", "method": {"name": "r²SCAN, from the stresses under strains of about 1% with the atoms relaxed, at 0 K", "program": "dft", "known_error": "In our tests of r²SCAN on semiconductors and insulators without moments, the bulk modulus was typically 6% from the measured one (167 crystals), and the shear modulus 4%, mostly too high (57)."}, "notes": ["The constants are the independent ones, in Voigt's notation, with x along a and y in the plane of a and b.", "The first three moduli are a polycrystal's, as Hill's means of Reuss's and Voigt's bounds, and they give the sound speeds and the Debye temperature. The hydrostatic bulk modulus is a single crystal's, in the limit of zero pressure. The minimum conductivity is Cahill's estimate of what vibrations alone would carry in the same solid fully disordered, at high temperature, and isn't the crystal's.", "An elastically stable crystal can still have unstable vibrations.", "The values leave out spin–orbit coupling.", "The remaining notes are on the crystal's structure and ground state.", "The gap in r²SCAN is typically 20 to 30% too narrow, by our tests."], "values": {"bulk_modulus_GPa": 31.2, "shear_modulus_GPa": 15.3, "young_modulus_GPa": 39.5, "poisson_ratio": 0.29, "elastically_stable": true, "elastic_constants_GPa": {"C11": 44.3, "C12": 19.9, "C13": 18.8, "C33": 88.1, "C44": 14.5, "C14": 1.8}, "density_g_per_cm3": 3.95, "hydrostatic_bulk_modulus_GPa": 29.9, "bulk_modulus_bounds_GPa": [29.9, 32.4], "shear_modulus_bounds_GPa": [14.5, 16.2], "universal_anisotropy_index": 0.67, "bulk_over_shear_modulus": 2.03, "young_moduli_along_x_y_z_GPa": [33.6, 33.6, 77.1], "linear_compressibilities_along_x_y_z_per_TPa": [14.0, 14.0, 5.37], "longitudinal_sound_speed_km_per_s": 3.61, "transverse_sound_speed_km_per_s": 1.97, "mean_sound_speed_km_per_s": 2.2, "debye_temperature_K": 230, "minimum_lattice_thermal_conductivity_W_per_m_K": 0.52}, "structure": {"cell": {"a": 7.591, "c": 16.68}, "sites": [["Na", "18e", 0.2837, 0, 0.25], ["Au", "6b", 0, 0, 0], ["S", "12c", 0, 0, 0.1384]], "relaxed_in": "r²SCAN", "starting_structure": "a measured one from the Crystallography Open Database"}, "ground_state": {"method": "r²SCAN", "program": "dft", "energy_above_hull_meV_per_atom": 0, "magnetic_order": "none"}, "run_times": {"this_property": ["r²SCAN relaxation in a fixed cell for the elastic constants, 4 runs (12 atoms, 4×4×4 k-mesh): from 8 s (3 steps) to 12 s (4 steps) on 16 vCPUs (AMD EPYC), summing to 38 s.", "r²SCAN relaxation in a fixed cell for the elastic constants (12 atoms, 4×4×4 k-mesh, 2 steps): 11 s on 4 vCPUs (AMD EPYC).", "Together these used 11 vCPU-minutes."]}}